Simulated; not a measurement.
{"material": "amorphous Al₀.₉La₀.₁O₁.₅ on 4H-SiC", "family": "amorphous insulators on GaN and silicon carbide", "design": {"channel": "4H-SiC", "host": "Al", "guest": "La", "share": 0.1, "nitrogen": 0}, "what": "one periodic stack of amorphous Al₀.₉La₀.₁O₁.₅ and 4H-SiC(0001), with two interfaces", "formula": "Al40La4C120H24O78Si120", "method": "Quenched from the melt with the learned potential PET-MAD, and partly relaxed in r²SCAN with the channel's inner planes held. The barriers use this stack's line-up, HSE06 edges for the channel, and dielectric-dependent PBE0 edges for the vibrating glass. The channel is two mirrored halves, whose backs are capped with hydrogen and face each other across a gap.", "check_against_measurements": {"summary": "Barriers for holes were compared with 18 photoemission values from three groups, mostly of simple oxides on GaN. A change of insulator within one group's values was 0.63 eV off, against 1.03 eV for predicting no change, but among the metal oxides alone it was hardly better than predicting no change. Barriers for electrons failed the same check (1.6 eV off, no better than no change), and oxynitrides, the interface's own dipole and the other properties are unchecked.", "properties": {"barrier for holes": {"bar": "missed, with an error in a change of 0.63 eV, where 0.5 was allowed and predicting no change gives 1.03", "least_change_taken_as_resolved": "0.65 eV"}}, "failed": {"barrier for electrons": "an error in a change of 1.63 eV, against a bar of 0.50 and 1.60 for predicting no change"}}, "known_limit": "Against 12 measured cases on GaN and SiC, ten of this method's conduction edges were within about 0.8 eV, as often high as low. MgO's was about 3 eV too low, and that of an oxide of Al and Ti 1.5 eV too high. So a change in the barrier for electrons between insulators was no better than predicting none.", "caveats": ["By our own rule, a cell is partly crystallised if its cations' strongest Bragg peak is over half a perfect crystal's. Glassy ones have 0.15 to 0.4 of it, and some lie between.", "The hybrid's gaps of these glasses can miss those of real films by about 2 eV either way. Silica's is 9.9 eV against a measured 8.9 (Afanas'ev and Stesmans, 2000), and MgO's barriers on GaN are 2.3 eV for holes and 0.1 for electrons, against a measured 1.2 and 2.8 (Supardan and colleagues, 2019)."], "against_photoemission": "This very pair wasn't compared. In the check's Al₂O₃ on 4H-SiC, the insulator's conduction edge over the channel's valence edge is 0.82 eV below one group's measured value, and the barrier for holes is 0.71 eV above one group's measured value. This design may miss by another amount.", "quench_ps": 13.8, "partly_crystallised": false, "strongest_bragg_peak_of_the_cations": 0.169, "barriers_ev": {"electrons": 1.544, "holes": 2.381}, "r2scan_gap_at_one_k_point_ev": 1.923, "largest_force_left_ev_angstrom": 0.102, "structure_from_learned_potential": {"lattice_angstrom": [[9.228, 5.328, 0.0], [-9.228, 5.328, 0.0], [0.0, 0.0, 44.577]], "sites_fractional": [["Si", 0.0007, 0.5018, 0.6142], ["Si", 0.1645, 0.8327, 0.6146], ["Si", 0.9899, 0.989, 0.6173], ["Si", 0.1654, 0.3318, 0.6072], ["Si", 0.3276, 0.6616, 0.6136], ["Si", 0.3364, 0.1711, 0.6192], ["Si", 0.5032, 0.5036, 0.6148], ["Si", 0.6628, 0.8316, 0.6151], ["Si", 0.4982, 0.0025, 0.6159], ["Si", 0.6703, 0.3346, 0.6158], ["Si", 0.832, 0.6633, 0.6139], ["Si", 0.8314, 0.1654, 0.6147], ["C", 0.1654, 0.6665, 0.6001], ["C", 0.3312, 0.0029, 0.6021], ["C", 0.163, 0.1617, 0.6039], ["C", 0.3334, 0.4979, 0.5997], ["C", 0.4959, 0.8314, 0.6015], ["C", 0.5011, 0.334, 0.6024], ["C", 0.6674, 0.6684, 0.6001], ["C", 0.8312, 0.9985, 0.6016], ["C", 0.6661, 0.1665, 0.6007], ["C", 0.8343, 0.4988, 0.5999], ["C", 0.9986, 0.8322, 0.6004], ["C", 0.9994, 0.3338, 0.6001], ["Si", 0.1662, 0.6671, 0.5579], ["Si", 0.3334, 0.0013, 0.5592], ["Si", 0.1661, 0.1646, 0.5586], ["Si", 0.3339, 0.5001, 0.5572], ["Si", 0.4994, 0.8335, 0.5587], ["Si", 0.5006, 0.3329, 0.5592], ["Si", 0.6671, 0.6671, 0.5582], ["Si", 0.8326, 0.9991, 0.5587], ["Si", 0.6661, 0.1665, 0.5586], ["Si", 0.8333, 0.4998, 0.5581], ["Si", 0.9995, 0.8332, 0.5583], ["Si", 0.9993, 0.3335, 0.5573], ["C", 0.1667, 0.5, 0.5443], ["C", 0.3333, 0.8333, 0.5443], ["C", 0.1667, 1.0, 0.5443], ["C", 0.3333, 0.3333, 0.5443], ["C", 0.5, 0.6667, 0.5443], ["C", 0.5, 0.1667, 0.5443], ["C", 0.6667, 0.5, 0.5443], ["C", 0.8333, 0.8333, 0.5443], ["C", 0.6667, 1.0, 0.5443], ["C", 0.8333, 0.3333, 0.5443], ["C", 0.0, 0.6667, 0.5443], ["C", 0.0, 0.1667, 0.5443], ["Si", 0.1667, 0.5, 0.5018], ["Si", 0.3333, 0.8333, 0.5018], ["Si", 0.1667, 1.0, 0.5018], ["Si", 0.3333, 0.3333, 0.5018], ["Si", 0.5, 0.6667, 0.5018], ["Si", 0.5, 0.1667, 0.5018], ["Si", 0.6667, 0.5, 0.5018], ["Si", 0.8333, 0.8333, 0.5018], ["Si", 0.6667, 1.0, 0.5018], ["Si", 0.8333, 0.3333, 0.5018], ["Si", 0.0, 0.6667, 0.5018], ["Si", 0.0, 0.1667, 0.5018], ["C", 0.1667, 0.6667, 0.4876], ["C", 0.3333, 0.0, 0.4876], ["C", 0.1667, 0.1667, 0.4876], ["C", 0.3333, 0.5, 0.4876], ["C", 0.5, 0.8333, 0.4876], ["C", 0.5, 0.3333, 0.4876], ["C", 0.6667, 0.6667, 0.4876], ["C", 0.8333, 0.0, 0.4876], ["C", 0.6667, 0.1667, 0.4876], ["C", 0.8333, 0.5, 0.4876], ["C", 0.0, 0.8333, 0.4876], ["C", 0.0, 0.3333, 0.4876], ["Si", 0.1667, 0.6667, 0.4453], ["Si", 0.3333, 0.0, 0.4453], ["Si", 0.1667, 0.1667, 0.4453], ["Si", 0.3333, 0.5, 0.4453], ["Si", 0.5, 0.8333, 0.4453], ["Si", 0.5, 0.3333, 0.4453], ["Si", 0.6667, 0.6667, 0.4453], ["Si", 0.8333, 0.0, 0.4453], ["Si", 0.6667, 0.1667, 0.4453], ["Si", 0.8333, 0.5, 0.4453], ["Si", 0.0, 0.8333, 0.4453], ["Si", 0.0, 0.3333, 0.4453], ["C", 1.0, 0.5, 0.4313], ["C", 0.1667, 0.8333, 0.4313], ["C", 0.0, 0.0, 0.4313], ["C", 0.1667, 0.3333, 0.4313], ["C", 0.3333, 0.6667, 0.4313], ["C", 0.3333, 0.1667, 0.4313], ["C", 0.5, 0.5, 0.4313], ["C", 0.6667, 0.8333, 0.4313], ["C", 0.5, 1.0, 0.4313], ["C", 0.6667, 0.3333, 0.4313], ["C", 0.8333, 0.6667, 0.4313], ["C", 0.8333, 0.1667, 0.4313], ["Si", 1.0, 0.5, 0.3888], ["Si", 0.1667, 0.8333, 0.3888], ["Si", 0.0, 0.0, 0.3888], ["Si", 0.1667, 0.3333, 0.3888], ["Si", 0.3333, 0.6667, 0.3888], ["Si", 0.3333, 0.1667, 0.3888], ["Si", 0.5, 0.5, 0.3888], ["Si", 0.6667, 0.8333, 0.3888], ["Si", 0.5, 1.0, 0.3888], ["Si", 0.6667, 0.3333, 0.3888], ["Si", 0.8333, 0.6667, 0.3888], ["Si", 0.8333, 0.1667, 0.3888], ["C", 0.1667, 0.6667, 0.3747], ["C", 0.3333, 0.0, 0.3747], ["C", 0.1667, 0.1667, 0.3747], ["C", 0.3333, 0.5, 0.3747], ["C", 0.5, 0.8333, 0.3747], ["C", 0.5, 0.3333, 0.3747], ["C", 0.6667, 0.6667, 0.3747], ["C", 0.8333, 0.0, 0.3747], ["C", 0.6667, 0.1667, 0.3747], ["C", 0.8333, 0.5, 0.3747], ["C", 0.0, 0.8333, 0.3747], ["C", 0.0, 0.3333, 0.3747], ["H", 0.1667, 0.6667, 0.3507], ["H", 0.3333, 0.0, 0.3507], ["H", 0.1667, 0.1667, 0.3507], ["H", 0.3333, 0.5, 0.3507], ["H", 0.5, 0.8333, 0.3507], ["H", 0.5, 0.3333, 0.3507], ["H", 0.6667, 0.6667, 0.3507], ["H", 0.8333, 0.0, 0.3507], ["H", 0.6667, 0.1667, 0.3507], ["H", 0.8333, 0.5, 0.3507], ["H", 0.0, 0.8333, 0.3507], ["H", 0.0, 0.3333, 0.3507], ["Si", 0.9951, 0.5009, 0.9983], ["Si", 0.1725, 0.8409, 0.999], ["Si", 0.0016, 0.0045, 0.999], ["Si", 0.1673, 0.3403, 0.9996], ["Si", 0.3367, 0.6719, 0.0011], ["Si", 0.3396, 0.1732, 0.0003], ["Si", 0.5024, 0.5099, 0.0003], ["Si", 0.6722, 0.8412, 0.0021], ["Si", 0.5017, 0.0057, 0.0005], ["Si", 0.6656, 0.3424, 0.9996], ["Si", 0.8325, 0.6726, 0.9996], ["Si", 0.831, 0.1716, 0.9991], ["C", 0.1664, 0.6695, 0.0123], ["C", 0.3359, 0.0039, 0.0145], ["C", 0.1691, 0.1714, 0.0127], ["C", 0.3353, 0.5057, 0.0143], ["C", 0.5031, 0.8397, 0.0146], ["C", 0.5021, 0.3428, 0.0142], ["C", 0.6685, 0.6732, 0.015], ["C", 0.8368, 0.0081, 0.0143], ["C", 0.6657, 0.1739, 0.0134], ["C", 0.8324, 0.5056, 0.0136], ["C", 0.0031, 0.8371, 0.0129], ["C", 0.9979, 0.3364, 0.0135], ["Si", 0.1661, 0.6668, 0.0558], ["Si", 0.3336, 0.0003, 0.0567], ["Si", 0.1668, 0.1672, 0.0558], ["Si", 0.3337, 0.5008, 0.0566], ["Si", 0.5005, 0.8345, 0.0569], ["Si", 0.5006, 0.3352, 0.0565], ["Si", 0.667, 0.6675, 0.0569], ["Si", 0.8344, 0.0019, 0.0566], ["Si", 0.6665, 0.1682, 0.0563], ["Si", 0.8331, 0.5009, 0.0562], ["Si", 0.0007, 0.8338, 0.0559], ["Si", 0.9993, 0.3336, 0.056], ["C", 0.1667, 0.5, 0.0705], ["C", 0.3333, 0.8333, 0.0705], ["C", 0.1667, 1.0, 0.0705], ["C", 0.3333, 0.3333, 0.0705], ["C", 0.5, 0.6667, 0.0705], ["C", 0.5, 0.1667, 0.0705], ["C", 0.6667, 0.5, 0.0705], ["C", 0.8333, 0.8333, 0.0705], ["C", 0.6667, 1.0, 0.0705], ["C", 0.8333, 0.3333, 0.0705], ["C", 0.0, 0.6667, 0.0705], ["C", 0.0, 0.1667, 0.0705], ["Si", 0.1667, 0.5, 0.113], ["Si", 0.3333, 0.8333, 0.113], ["Si", 0.1667, 1.0, 0.113], ["Si", 0.3333, 0.3333, 0.113], ["Si", 0.5, 0.6667, 0.113], ["Si", 0.5, 0.1667, 0.113], ["Si", 0.6667, 0.5, 0.113], ["Si", 0.8333, 0.8333, 0.113], ["Si", 0.6667, 1.0, 0.113], ["Si", 0.8333, 0.3333, 0.113], ["Si", 0.0, 0.6667, 0.113], ["Si", 0.0, 0.1667, 0.113], ["C", 0.1667, 0.6667, 0.1271], ["C", 0.3333, 0.0, 0.1271], ["C", 0.1667, 0.1667, 0.1271], ["C", 0.3333, 0.5, 0.1271], ["C", 0.5, 0.8333, 0.1271], ["C", 0.5, 0.3333, 0.1271], ["C", 0.6667, 0.6667, 0.1271], ["C", 0.8333, 0.0, 0.1271], ["C", 0.6667, 0.1667, 0.1271], ["C", 0.8333, 0.5, 0.1271], ["C", 0.0, 0.8333, 0.1271], ["C", 0.0, 0.3333, 0.1271], ["Si", 0.1667, 0.6667, 0.1695], ["Si", 0.3333, 0.0, 0.1695], ["Si", 0.1667, 0.1667, 0.1695], ["Si", 0.3333, 0.5, 0.1695], ["Si", 0.5, 0.8333, 0.1695], ["Si", 0.5, 0.3333, 0.1695], ["Si", 0.6667, 0.6667, 0.1695], ["Si", 0.8333, 0.0, 0.1695], ["Si", 0.6667, 0.1667, 0.1695], ["Si", 0.8333, 0.5, 0.1695], ["Si", 0.0, 0.8333, 0.1695], ["Si", 0.0, 0.3333, 0.1695], ["C", 1.0, 0.5, 0.1835], ["C", 0.1667, 0.8333, 0.1835], ["C", 0.0, 0.0, 0.1835], ["C", 0.1667, 0.3333, 0.1835], ["C", 0.3333, 0.6667, 0.1835], ["C", 0.3333, 0.1667, 0.1835], ["C", 0.5, 0.5, 0.1835], ["C", 0.6667, 0.8333, 0.1835], ["C", 0.5, 1.0, 0.1835], ["C", 0.6667, 0.3333, 0.1835], ["C", 0.8333, 0.6667, 0.1835], ["C", 0.8333, 0.1667, 0.1835], ["Si", 1.0, 0.5, 0.2259], ["Si", 0.1667, 0.8333, 0.2259], ["Si", 0.0, 0.0, 0.2259], ["Si", 0.1667, 0.3333, 0.2259], ["Si", 0.3333, 0.6667, 0.2259], ["Si", 0.3333, 0.1667, 0.2259], ["Si", 0.5, 0.5, 0.2259], ["Si", 0.6667, 0.8333, 0.2259], ["Si", 0.5, 1.0, 0.2259], ["Si", 0.6667, 0.3333, 0.2259], ["Si", 0.8333, 0.6667, 0.2259], ["Si", 0.8333, 0.1667, 0.2259], ["C", 0.1667, 0.6667, 0.2401], ["C", 0.3333, 0.0, 0.2401], ["C", 0.1667, 0.1667, 0.2401], ["C", 0.3333, 0.5, 0.2401], ["C", 0.5, 0.8333, 0.2401], ["C", 0.5, 0.3333, 0.2401], ["C", 0.6667, 0.6667, 0.2401], ["C", 0.8333, 0.0, 0.2401], ["C", 0.6667, 0.1667, 0.2401], ["C", 0.8333, 0.5, 0.2401], ["C", 0.0, 0.8333, 0.2401], ["C", 0.0, 0.3333, 0.2401], ["H", 0.1667, 0.6667, 0.2641], ["H", 0.3333, 0.0, 0.2641], ["H", 0.1667, 0.1667, 0.2641], ["H", 0.3333, 0.5, 0.2641], ["H", 0.5, 0.8333, 0.2641], ["H", 0.5, 0.3333, 0.2641], ["H", 0.6667, 0.6667, 0.2641], ["H", 0.8333, 0.0, 0.2641], ["H", 0.6667, 0.1667, 0.2641], ["H", 0.8333, 0.5, 0.2641], ["H", 0.0, 0.8333, 0.2641], ["H", 0.0, 0.3333, 0.2641], ["O", 0.9681, 0.1807, 0.8638], ["O", 0.0038, 0.4924, 0.6513], ["Al", 0.1731, 0.9221, 0.9262], ["O", 0.809, 0.5226, 0.7333], ["O", 0.8683, 0.795, 0.6996], ["Al", 0.1698, 0.9677, 0.8263], ["Al", 0.8334, 0.1878, 0.8428], ["O", 0.9843, 0.8393, 0.9163], ["O", 0.2166, 0.2487, 0.7095], ["O", 0.5125, 0.9996, 0.8031], ["Al", 0.4664, 0.992, 0.841], ["O", 0.8846, 0.0587, 0.7048], ["O", 0.5257, 0.8438, 0.9214], ["O", 0.6616, 0.0623, 0.8604], ["Al", 0.2372, 0.4311, 0.7175], ["Al", 0.3569, 0.6385, 0.7685], ["Al", 0.4242, 0.2559, 0.8287], ["Al", 0.6775, 0.087, 0.7837], ["O", 0.8028, 0.1621, 0.9623], ["O", 0.3386, 0.1878, 0.6553], ["O", 0.3068, 0.6312, 0.6497], ["O", 0.3137, 0.0934, 0.9121], ["O", 0.2563, 0.6577, 0.8001], ["O", 0.5284, 0.4103, 0.8096], ["O", 0.1261, 0.3248, 0.8124], ["O", 0.7165, 0.9823, 0.7573], ["Al", 0.6777, 0.9982, 0.9419], ["O", 0.0829, 0.9998, 0.7462], ["Al", 0.9915, 0.5088, 0.8553], ["O", 0.0398, 0.6778, 0.6971], ["O", 0.9783, 0.3389, 0.9165], ["O", 0.815, 0.3032, 0.7062], ["Al", 0.8005, 0.9037, 0.6819], ["O", 0.4166, 0.809, 0.8573], ["Al", 0.3535, 0.202, 0.6951], ["O", 0.9653, 0.9525, 0.6536], ["La", 0.8865, 0.7828, 0.7547], ["O", 0.6616, 0.3533, 0.9614], ["O", 0.6548, 0.8297, 0.6523], ["La", 0.6416, 0.553, 0.6919], ["O", 0.3391, 0.0357, 0.7071], ["Al", 0.4484, 0.9748, 0.6887], ["O", 0.6035, 0.0199, 0.7103], ["Al", 0.0733, 0.6346, 0.7911], ["Al", 0.1747, 0.4075, 0.9275], ["Al", 0.9675, 0.1724, 0.9035], ["O", 0.7648, 0.6927, 0.8014], ["O", 0.18, 0.571, 0.8577], ["O", 0.8195, 0.0016, 0.9159], ["O", 0.6233, 0.7841, 0.7048], ["Al", 0.6542, 0.5202, 0.9369], ["O", 0.1727, 0.3602, 0.9642], ["O", 0.8459, 0.1858, 0.6506], ["Al", 0.8934, 0.6769, 0.8945], ["Al", 0.0644, 0.3471, 0.7771], ["O", 0.0498, 0.0204, 0.8365], ["O", 0.3406, 0.5471, 0.9147], ["O", 0.3581, 0.6888, 0.9639], ["Al", 0.2315, 0.7611, 0.8734], ["O", 0.3001, 0.2643, 0.8569], ["O", 0.6797, 0.2048, 0.7555], ["O", 0.0874, 0.7258, 0.7554], ["O", 0.5316, 0.3169, 0.712], ["Al", 0.8882, 0.6954, 0.827], ["Al", 0.3205, 0.2547, 0.897], ["Al", 0.8435, 0.8462, 0.9411], ["Al", 0.6905, 0.3322, 0.73], ["O", 0.4988, 0.0156, 0.6515], ["O", 0.5161, 0.5326, 0.963], ["O", 0.4026, 0.5398, 0.7008], ["O", 0.5132, 0.1846, 0.8526], ["O", 0.8107, 0.6762, 0.9629], ["O", 0.2599, 0.8238, 0.9108], ["La", 0.3007, 0.9639, 0.759], ["Al", 0.1188, 0.2051, 0.8398], ["O", 0.6971, 0.3473, 0.6521], ["O", 0.5063, 0.9968, 0.9621], ["O", 0.8153, 0.7061, 0.8621], ["O", 0.1246, 0.5061, 0.7069], ["O", 0.4973, 0.3638, 0.9153], ["La", 0.6422, 0.8072, 0.8729], ["Al", 0.4894, 0.6604, 0.9378], ["O", 0.2406, 0.4573, 0.7569], ["O", 0.3577, 0.7843, 0.6906], ["O", 0.9874, 0.9867, 0.9629], ["O", 0.0322, 0.6623, 0.8773], ["Al", 0.3346, 0.6444, 0.8345], ["O", 0.312, 0.1044, 0.8051], ["Al", 0.3667, 0.834, 0.9418], ["O", 0.5063, 0.5262, 0.6503], ["Al", 0.0472, 0.1216, 0.727], ["O", 0.2679, 0.9156, 0.8503], ["O", 0.4, 0.7999, 0.7496], ["O", 0.9826, 0.2219, 0.7472], ["Al", 0.7918, 0.1381, 0.7274], ["O", 0.6685, 0.6893, 0.9187], ["O", 0.367, 0.1745, 0.9651], ["Al", 0.8379, 0.3741, 0.9354], ["Al", 0.4595, 0.6969, 0.6784], ["O", 0.9417, 0.5571, 0.8216], ["O", 0.6508, 0.2089, 0.916], ["O", 0.1571, 0.2456, 0.9093], ["Al", 0.5719, 0.8665, 0.7335], ["O", 0.8345, 0.3394, 0.8619], ["O", 0.683, 0.8512, 0.9646], ["O", 0.1476, 0.812, 0.6511], ["O", 0.9703, 0.4877, 0.9624], ["Al", 0.9871, 0.779, 0.6732], ["Al", 0.171, 0.6474, 0.6775], ["Al", 0.0053, 0.5615, 0.7306], ["O", 0.4942, 0.6361, 0.8341], ["Al", 0.4908, 0.2128, 0.9356], ["O", 0.2044, 0.8568, 0.9619], ["Al", 0.572, 0.5863, 0.8034], ["Al", 0.6575, 0.2205, 0.8766], ["O", 0.7998, 0.5117, 0.9155], ["Al", 0.8428, 0.3322, 0.6678], ["O", 0.8321, 0.1838, 0.8052], ["O", 0.8351, 0.6572, 0.6503], ["O", 0.0056, 0.4737, 0.7681], ["O", 0.5255, 0.6527, 0.7719], ["O", 0.0596, 0.8064, 0.8061]]}, "structure_after_r2scan": {"lattice_angstrom": [[9.228, 5.328, 0.0], [-9.228, 5.328, 0.0], [0.0, 0.0, 44.577]], "sites_fractional": [["Si", 0.0005, 0.4987, 0.6143], ["Si", 0.1643, 0.8309, 0.615], ["Si", 0.9894, 0.9867, 0.6175], ["Si", 0.1656, 0.3303, 0.6074], ["Si", 0.3257, 0.6577, 0.6135], ["Si", 0.3367, 0.1693, 0.6195], ["Si", 0.5037, 0.506, 0.6149], ["Si", 0.6645, 0.8316, 0.6151], ["Si", 0.4976, 0.9993, 0.616], ["Si", 0.6706, 0.3327, 0.6162], ["Si", 0.8332, 0.6617, 0.6138], ["Si", 0.8318, 0.1627, 0.6146], ["C", 0.1647, 0.6648, 0.6003], ["C", 0.3313, 0.0012, 0.6023], ["C", 0.1634, 0.1602, 0.6042], ["C", 0.3336, 0.4962, 0.5992], ["C", 0.4953, 0.8287, 0.6017], ["C", 0.5017, 0.3345, 0.6032], ["C", 0.6691, 0.6679, 0.6], ["C", 0.8319, 0.9974, 0.6012], ["C", 0.6655, 0.1644, 0.6009], ["C", 0.834, 0.4964, 0.6001], ["C", 0.9991, 0.8306, 0.6004], ["C", 0.9996, 0.3317, 0.5999], ["Si", 0.166, 0.6668, 0.5582], ["Si", 0.3332, 0.0009, 0.5594], ["Si", 0.166, 0.1644, 0.5587], ["Si", 0.334, 0.4998, 0.5571], ["Si", 0.4991, 0.8329, 0.5589], ["Si", 0.5008, 0.3331, 0.5596], ["Si", 0.6676, 0.6671, 0.5583], ["Si", 0.8327, 0.9988, 0.5588], ["Si", 0.666, 0.166, 0.5588], ["Si", 0.8334, 0.4994, 0.5582], ["Si", 0.9995, 0.8329, 0.5585], ["Si", 0.9994, 0.3333, 0.5574], ["C", 0.1667, 0.5, 0.5443], ["C", 0.3333, 0.8333, 0.5443], ["C", 0.1667, 1.0, 0.5443], ["C", 0.3333, 0.3333, 0.5443], ["C", 0.5, 0.6667, 0.5443], ["C", 0.5, 0.1667, 0.5443], ["C", 0.6667, 0.5, 0.5443], ["C", 0.8333, 0.8333, 0.5443], ["C", 0.6667, 1.0, 0.5443], ["C", 0.8333, 0.3333, 0.5443], ["C", 0.0, 0.6667, 0.5443], ["C", 0.0, 0.1667, 0.5443], ["Si", 0.1667, 0.5, 0.5018], ["Si", 0.3333, 0.8333, 0.5018], ["Si", 0.1667, 1.0, 0.5018], ["Si", 0.3333, 0.3333, 0.5018], ["Si", 0.5, 0.6667, 0.5018], ["Si", 0.5, 0.1667, 0.5018], ["Si", 0.6667, 0.5, 0.5018], ["Si", 0.8333, 0.8333, 0.5018], ["Si", 0.6667, 1.0, 0.5018], ["Si", 0.8333, 0.3333, 0.5018], ["Si", 0.0, 0.6667, 0.5018], ["Si", 0.0, 0.1667, 0.5018], ["C", 0.1667, 0.6667, 0.4876], ["C", 0.3333, 0.0, 0.4876], ["C", 0.1667, 0.1667, 0.4876], ["C", 0.3333, 0.5, 0.4876], ["C", 0.5, 0.8333, 0.4876], ["C", 0.5, 0.3333, 0.4876], ["C", 0.6667, 0.6667, 0.4876], ["C", 0.8333, 0.0, 0.4876], ["C", 0.6667, 0.1667, 0.4876], ["C", 0.8333, 0.5, 0.4876], ["C", 0.0, 0.8333, 0.4876], ["C", 0.0, 0.3333, 0.4876], ["Si", 0.1667, 0.6667, 0.4453], ["Si", 0.3333, 0.0, 0.4453], ["Si", 0.1667, 0.1667, 0.4453], ["Si", 0.3333, 0.5, 0.4453], ["Si", 0.5, 0.8333, 0.4453], ["Si", 0.5, 0.3333, 0.4453], ["Si", 0.6667, 0.6667, 0.4453], ["Si", 0.8333, 0.0, 0.4453], ["Si", 0.6667, 0.1667, 0.4453], ["Si", 0.8333, 0.5, 0.4453], ["Si", 0.0, 0.8333, 0.4453], ["Si", 0.0, 0.3333, 0.4453], ["C", 1.0, 0.5, 0.4313], ["C", 0.1667, 0.8333, 0.4313], ["C", 0.0, 0.0, 0.4313], ["C", 0.1667, 0.3333, 0.4313], ["C", 0.3333, 0.6667, 0.4313], ["C", 0.3333, 0.1667, 0.4313], ["C", 0.5, 0.5, 0.4313], ["C", 0.6667, 0.8333, 0.4313], ["C", 0.5, 1.0, 0.4313], ["C", 0.6667, 0.3333, 0.4313], ["C", 0.8333, 0.6667, 0.4313], ["C", 0.8333, 0.1667, 0.4313], ["Si", 1.0, 0.5, 0.3888], ["Si", 0.1667, 0.8333, 0.3888], ["Si", 0.0, 0.0, 0.3888], ["Si", 0.1667, 0.3333, 0.3888], ["Si", 0.3333, 0.6667, 0.3888], ["Si", 0.3333, 0.1667, 0.3888], ["Si", 0.5, 0.5, 0.3888], ["Si", 0.6667, 0.8333, 0.3888], ["Si", 0.5, 1.0, 0.3888], ["Si", 0.6667, 0.3333, 0.3888], ["Si", 0.8333, 0.6667, 0.3888], ["Si", 0.8333, 0.1667, 0.3888], ["C", 0.1667, 0.6667, 0.3747], ["C", 0.3333, 0.0, 0.3747], ["C", 0.1667, 0.1667, 0.3747], ["C", 0.3333, 0.5, 0.3747], ["C", 0.5, 0.8333, 0.3747], ["C", 0.5, 0.3333, 0.3747], ["C", 0.6667, 0.6667, 0.3747], ["C", 0.8333, 0.0, 0.3747], ["C", 0.6667, 0.1667, 0.3747], ["C", 0.8333, 0.5, 0.3747], ["C", 0.0, 0.8333, 0.3747], ["C", 0.0, 0.3333, 0.3747], ["H", 0.1667, 0.6667, 0.3507], ["H", 0.3333, 0.0, 0.3507], ["H", 0.1667, 0.1667, 0.3507], ["H", 0.3333, 0.5, 0.3507], ["H", 0.5, 0.8333, 0.3507], ["H", 0.5, 0.3333, 0.3507], ["H", 0.6667, 0.6667, 0.3507], ["H", 0.8333, 0.0, 0.3507], ["H", 0.6667, 0.1667, 0.3507], ["H", 0.8333, 0.5, 0.3507], ["H", 0.0, 0.8333, 0.3507], ["H", 0.0, 0.3333, 0.3507], ["Si", 0.9947, 0.4967, 0.9985], ["Si", 0.1712, 0.8362, 0.9991], ["Si", 0.0002, 0.9994, 0.9987], ["Si", 0.1665, 0.3359, 0.9995], ["Si", 0.3356, 0.6672, 0.0013], ["Si", 0.3377, 0.1687, 0.0002], ["Si", 0.5012, 0.5043, 0.0005], ["Si", 0.6705, 0.8367, 0.0018], ["Si", 0.4997, 0.0008, 0.0006], ["Si", 0.6641, 0.3366, 1.0], ["Si", 0.8311, 0.6675, 0.9997], ["Si", 0.8304, 0.168, 0.9991], ["C", 0.1657, 0.6656, 0.0125], ["C", 0.3344, 0.0001, 0.0146], ["C", 0.1676, 0.1673, 0.0126], ["C", 0.3342, 0.5013, 0.0143], ["C", 0.502, 0.8357, 0.0146], ["C", 0.5009, 0.3379, 0.0144], ["C", 0.6673, 0.6694, 0.015], ["C", 0.8357, 0.0043, 0.0139], ["C", 0.6648, 0.1692, 0.0135], ["C", 0.8315, 0.5012, 0.0137], ["C", 0.0019, 0.833, 0.013], ["C", 0.9977, 0.3326, 0.0135], ["Si", 0.1659, 0.666, 0.0558], ["Si", 0.3334, 0.9997, 0.0566], ["Si", 0.1664, 0.1664, 0.0557], ["Si", 0.3336, 0.5, 0.0566], ["Si", 0.5004, 0.8339, 0.0568], ["Si", 0.5004, 0.3345, 0.0565], ["Si", 0.6667, 0.6669, 0.0568], ["Si", 0.8343, 0.0014, 0.0563], ["Si", 0.6662, 0.1672, 0.0563], ["Si", 0.8328, 0.5002, 0.0561], ["Si", 0.0006, 0.833, 0.0559], ["Si", 0.9991, 0.3327, 0.056], ["C", 0.1667, 0.5, 0.0705], ["C", 0.3333, 0.8333, 0.0705], ["C", 0.1667, 1.0, 0.0705], ["C", 0.3333, 0.3333, 0.0705], ["C", 0.5, 0.6667, 0.0705], ["C", 0.5, 0.1667, 0.0705], ["C", 0.6667, 0.5, 0.0705], ["C", 0.8333, 0.8333, 0.0705], ["C", 0.6667, 1.0, 0.0705], ["C", 0.8333, 0.3333, 0.0705], ["C", 0.0, 0.6667, 0.0705], ["C", 0.0, 0.1667, 0.0705], ["Si", 0.1667, 0.5, 0.113], ["Si", 0.3333, 0.8333, 0.113], ["Si", 0.1667, 1.0, 0.113], ["Si", 0.3333, 0.3333, 0.113], ["Si", 0.5, 0.6667, 0.113], ["Si", 0.5, 0.1667, 0.113], ["Si", 0.6667, 0.5, 0.113], ["Si", 0.8333, 0.8333, 0.113], ["Si", 0.6667, 1.0, 0.113], ["Si", 0.8333, 0.3333, 0.113], ["Si", 0.0, 0.6667, 0.113], ["Si", 0.0, 0.1667, 0.113], ["C", 0.1667, 0.6667, 0.1271], ["C", 0.3333, 0.0, 0.1271], ["C", 0.1667, 0.1667, 0.1271], ["C", 0.3333, 0.5, 0.1271], ["C", 0.5, 0.8333, 0.1271], ["C", 0.5, 0.3333, 0.1271], ["C", 0.6667, 0.6667, 0.1271], ["C", 0.8333, 0.0, 0.1271], ["C", 0.6667, 0.1667, 0.1271], ["C", 0.8333, 0.5, 0.1271], ["C", 0.0, 0.8333, 0.1271], ["C", 0.0, 0.3333, 0.1271], ["Si", 0.1667, 0.6667, 0.1695], ["Si", 0.3333, 0.0, 0.1695], ["Si", 0.1667, 0.1667, 0.1695], ["Si", 0.3333, 0.5, 0.1695], ["Si", 0.5, 0.8333, 0.1695], ["Si", 0.5, 0.3333, 0.1695], ["Si", 0.6667, 0.6667, 0.1695], ["Si", 0.8333, 0.0, 0.1695], ["Si", 0.6667, 0.1667, 0.1695], ["Si", 0.8333, 0.5, 0.1695], ["Si", 0.0, 0.8333, 0.1695], ["Si", 0.0, 0.3333, 0.1695], ["C", 1.0, 0.5, 0.1835], ["C", 0.1667, 0.8333, 0.1835], ["C", 0.0, 0.0, 0.1835], ["C", 0.1667, 0.3333, 0.1835], ["C", 0.3333, 0.6667, 0.1835], ["C", 0.3333, 0.1667, 0.1835], ["C", 0.5, 0.5, 0.1835], ["C", 0.6667, 0.8333, 0.1835], ["C", 0.5, 1.0, 0.1835], ["C", 0.6667, 0.3333, 0.1835], ["C", 0.8333, 0.6667, 0.1835], ["C", 0.8333, 0.1667, 0.1835], ["Si", 1.0, 0.5, 0.2259], ["Si", 0.1667, 0.8333, 0.2259], ["Si", 0.0, 0.0, 0.2259], ["Si", 0.1667, 0.3333, 0.2259], ["Si", 0.3333, 0.6667, 0.2259], ["Si", 0.3333, 0.1667, 0.2259], ["Si", 0.5, 0.5, 0.2259], ["Si", 0.6667, 0.8333, 0.2259], ["Si", 0.5, 1.0, 0.2259], ["Si", 0.6667, 0.3333, 0.2259], ["Si", 0.8333, 0.6667, 0.2259], ["Si", 0.8333, 0.1667, 0.2259], ["C", 0.1667, 0.6667, 0.2401], ["C", 0.3333, 0.0, 0.2401], ["C", 0.1667, 0.1667, 0.2401], ["C", 0.3333, 0.5, 0.2401], ["C", 0.5, 0.8333, 0.2401], ["C", 0.5, 0.3333, 0.2401], ["C", 0.6667, 0.6667, 0.2401], ["C", 0.8333, 0.0, 0.2401], ["C", 0.6667, 0.1667, 0.2401], ["C", 0.8333, 0.5, 0.2401], ["C", 0.0, 0.8333, 0.2401], ["C", 0.0, 0.3333, 0.2401], ["H", 0.1667, 0.6667, 0.2641], ["H", 0.3333, 0.0, 0.2641], ["H", 0.1667, 0.1667, 0.2641], ["H", 0.3333, 0.5, 0.2641], ["H", 0.5, 0.8333, 0.2641], ["H", 0.5, 0.3333, 0.2641], ["H", 0.6667, 0.6667, 0.2641], ["H", 0.8333, 0.0, 0.2641], ["H", 0.6667, 0.1667, 0.2641], ["H", 0.8333, 0.5, 0.2641], ["H", 0.0, 0.8333, 0.2641], ["H", 0.0, 0.3333, 0.2641], ["O", 0.9674, 0.162, 0.8639], ["O", 0.0022, 0.4848, 0.6516], ["Al", 0.1679, 0.9035, 0.926], ["O", 0.808, 0.5035, 0.7337], ["O", 0.8686, 0.7784, 0.6998], ["Al", 0.1602, 0.9371, 0.8265], ["Al", 0.8253, 0.1583, 0.8435], ["O", 0.9796, 0.8216, 0.9161], ["O", 0.2119, 0.2251, 0.7103], ["O", 0.5036, 0.9708, 0.8028], ["Al", 0.4572, 0.9609, 0.8409], ["O", 0.8809, 0.0395, 0.7049], ["O", 0.5244, 0.8354, 0.9214], ["O", 0.6544, 0.0317, 0.8611], ["Al", 0.2351, 0.4084, 0.7176], ["Al", 0.357, 0.615, 0.7691], ["Al", 0.4164, 0.2234, 0.8294], ["Al", 0.6694, 0.0583, 0.7835], ["O", 0.8017, 0.1608, 0.962], ["O", 0.3408, 0.1852, 0.6559], ["O", 0.2977, 0.614, 0.6492], ["O", 0.3099, 0.0746, 0.9126], ["O", 0.2529, 0.6298, 0.8007], ["O", 0.5236, 0.3781, 0.8108], ["O", 0.1217, 0.2983, 0.8119], ["O", 0.7085, 0.9565, 0.7563], ["Al", 0.676, 0.9946, 0.9408], ["O", 0.0759, 0.9758, 0.747], ["Al", 0.9853, 0.4782, 0.8572], ["O", 0.0421, 0.6606, 0.6975], ["O", 0.9801, 0.3269, 0.9163], ["O", 0.8131, 0.2861, 0.7066], ["Al", 0.8016, 0.8881, 0.6809], ["O", 0.4098, 0.7799, 0.8576], ["Al", 0.3514, 0.1834, 0.6956], ["O", 0.9622, 0.9479, 0.6534], ["La", 0.8805, 0.7591, 0.7559], ["O", 0.6583, 0.3417, 0.9617], ["O", 0.6596, 0.8318, 0.6518], ["La", 0.643, 0.5329, 0.6913], ["O", 0.3374, 0.0165, 0.7068], ["Al", 0.4463, 0.9552, 0.6881], ["O", 0.6016, 0.0012, 0.7097], ["Al", 0.0698, 0.608, 0.7919], ["Al", 0.1773, 0.3965, 0.9271], ["Al", 0.9691, 0.1595, 0.9036], ["O", 0.758, 0.6577, 0.802], ["O", 0.1743, 0.5417, 0.8587], ["O", 0.8196, 0.9913, 0.9164], ["O", 0.6207, 0.759, 0.7035], ["Al", 0.651, 0.5034, 0.9376], ["O", 0.1716, 0.3522, 0.9641], ["O", 0.8463, 0.1809, 0.6504], ["Al", 0.8911, 0.6548, 0.8953], ["Al", 0.0654, 0.326, 0.7766], ["O", 0.0435, 0.9942, 0.8368], ["O", 0.3425, 0.5388, 0.9148], ["O", 0.3583, 0.6816, 0.9642], ["Al", 0.2257, 0.7327, 0.8743], ["O", 0.2937, 0.2364, 0.857], ["O", 0.6773, 0.1822, 0.7557], ["O", 0.0874, 0.703, 0.7562], ["O", 0.5305, 0.2989, 0.7126], ["Al", 0.8805, 0.6607, 0.8277], ["Al", 0.3188, 0.2352, 0.8971], ["Al", 0.8406, 0.8355, 0.9411], ["Al", 0.6891, 0.3126, 0.7308], ["O", 0.4956, 0.0084, 0.6516], ["O", 0.5145, 0.522, 0.9632], ["O", 0.3989, 0.5138, 0.7005], ["O", 0.5033, 0.1507, 0.8534], ["O", 0.8087, 0.6668, 0.9631], ["O", 0.2542, 0.8041, 0.9111], ["La", 0.2971, 0.9392, 0.759], ["Al", 0.1131, 0.1791, 0.8395], ["O", 0.6976, 0.3438, 0.6528], ["O", 0.5026, 0.99, 0.9622], ["O", 0.8104, 0.6769, 0.8627], ["O", 0.1232, 0.4849, 0.7071], ["O", 0.4956, 0.3452, 0.9151], ["La", 0.6344, 0.7796, 0.8732], ["Al", 0.4894, 0.6523, 0.9386], ["O", 0.2389, 0.4348, 0.7567], ["O", 0.3619, 0.7646, 0.6903], ["O", 0.9845, 0.9768, 0.9626], ["O", 0.0272, 0.6334, 0.8788], ["Al", 0.3277, 0.6129, 0.8353], ["O", 0.3037, 0.0736, 0.8055], ["Al", 0.366, 0.8247, 0.9418], ["O", 0.5079, 0.5423, 0.6503], ["Al", 0.0415, 0.0979, 0.7274], ["O", 0.2587, 0.8835, 0.8501], ["O", 0.3991, 0.7739, 0.7495], ["O", 0.9775, 0.1985, 0.7476], ["Al", 0.7883, 0.1174, 0.7275], ["O", 0.6659, 0.6756, 0.9191], ["O", 0.3644, 0.1677, 0.9651], ["Al", 0.8392, 0.357, 0.937], ["Al", 0.4582, 0.6673, 0.6763], ["O", 0.9398, 0.5275, 0.8229], ["O", 0.6434, 0.1799, 0.9169], ["O", 0.1589, 0.2337, 0.9094], ["Al", 0.5667, 0.8441, 0.7313], ["O", 0.8243, 0.3091, 0.8626], ["O", 0.6798, 0.8444, 0.9642], ["O", 0.1472, 0.8095, 0.6515], ["O", 0.9705, 0.4795, 0.9627], ["Al", 0.9888, 0.7623, 0.6741], ["Al", 0.1723, 0.6271, 0.6783], ["Al", 0.0053, 0.5411, 0.7311], ["O", 0.4878, 0.6045, 0.8354], ["Al", 0.4873, 0.1947, 0.9364], ["O", 0.2023, 0.8474, 0.9621], ["Al", 0.5656, 0.5533, 0.8047], ["Al", 0.648, 0.1883, 0.8774], ["O", 0.7959, 0.492, 0.9166], ["Al", 0.8423, 0.3237, 0.6682], ["O", 0.8198, 0.1459, 0.8061], ["O", 0.8362, 0.6512, 0.6502], ["O", 0.002, 0.4497, 0.7682], ["O", 0.5202, 0.6204, 0.7735], ["O", 0.0493, 0.7753, 0.8066]]}, "definitions": "The barrier for holes is the channel's valence edge less the insulator's, and that for electrons is the insulator's conduction edge less the channel's. By our own rule, the glass's valence edge passes over one filled level for every 20 anions, which in oxides usually puts it 0.2 to 0.7 eV under the highest, and with nitrogen can put it further. Its conduction edge passes over up to as many empty levels that are spread over fewer than ten atoms.", "run_times": ["r²SCAN and HSE06 on the channel's crystal (8 atoms): 8 s on 16 vCPUs (Intel Xeon).", "melt, quench and vibrations of the glass with PET-MAD, 6 runs (120 atoms): 2,777 to 2,895 s each on 4 vCPUs (AMD EPYC).", "r²SCAN relaxation of the glass in the DFT code, 6 runs (120 atoms): 106 to 367 s each on 16 vCPUs (AMD EPYC, Intel Xeon).", "levels of the glass in the DFT code, once with HSE06 and twice with dielectric-dependent PBE0, 6 runs (120 atoms): 172 to 497 s each on 16 vCPUs (AMD EPYC, Intel Xeon).", "melt and quench of the insulator on the channel with PET-MAD, 10 runs (290 atoms): 788 to 1,749 s each on 16 vCPUs (AMD EPYC, Intel Xeon).", "r²SCAN relaxation of the stack in the DFT code, 10 runs (386 atoms): 160 to 285 s each on 16 vCPUs (AMD EPYC, Intel Xeon)."]}